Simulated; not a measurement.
{"material": "amorphous Al₆₅P₂₄B₁₁ oxide", "nominal_atomic_percent": {"Al": 23.72, "B": 4.01, "O": 63.5, "P": 8.76}, "how_its_cells_were_made": "The learned potential PET-MAD-S 1.6 cooled 6 melts of about 100 atoms (starting temperature 3900 to 4400 K) at 110 to 120 K/ps, with its pressure corrected to DFT's, to 45% of their starting temperature, and then to 300 K in a few ps. VASP, in r²SCAN+rVV10 without spin, then relaxed each glass's atoms and volume at 0 K. Springs kept the hot anions from pairing. So fast a quench leaves more disorder than a real glass has, and the composition may really crystallise or unmix.", "cells": 6, "density": {"method": "The volume that VASP's r²SCAN+rVV10 gave after the learned potential's quench.", "known_error": "It was 4% from the measured density (root mean square) in 45 oxide glasses and dense films.", "g_per_cm3": 2.75}, "thermal_conductivity": {"method": "Calculated by the harmonic theory of Allen and Feldman, in r²SCAN+rVV10 without spin, by our plane-wave PAW DFT code. That relaxed each cell's atoms again at its volume, to 0.003 eV/Å, and found its force constants by perturbation theory, at 500 eV and Γ. They were interpolated to 4×4×4 wavevectors, with the long-ranged forces of the Born charges. A mode's diffusivity sums its couplings to the others by the heat flux, and we gave that sum's delta function a Gaussian's standard deviation of 1.5 to 1.6 meV, which is four spacings of the lower half of the modes. The modes have Bose–Einstein statistics, and the structure is frozen at every temperature. Anharmonicity, the long free paths of sound waves, any electrons' heat and a film's interfaces are left out.", "known_error": "It usually reads low, and it failed its check on films. For about 55 bulk oxide glasses at room temperature, it gave a median 0.8 of the measured value, and 0.65 to 1.1 for eight in ten. About a quarter of those were measured as diffusivities, which we multiplied by our own heat capacities. For 19 oxide and nitride films the median was 0.8 too, but that range was 0.5 to 1.6, and it predicted the changes between one laboratory's films no better than assuming none. In–Zn and In–Ga–Zn oxides read 0.45 to 0.75, and no oxide of Hf or Zr could be checked. Other temperatures are nearly unchecked, and the cold values can be much lower still, as Si₃N₄'s was at 100 K.", "numerical_tests": "In tests on three to fourteen oxide cells each, other k-points, a higher cutoff or HSE06 moved the value at 300 K by under 2%. Twice the atoms moved Al₂O₃'s by 2%, and SiO₂'s by −1 ± 8%. VASP's force constants, with our own sum, agreed within 3% in two cells.", "cautions": ["Some of these results are doubtful; see the notes after them."], "at_300_k_w_per_m_k": 0.994, "its_standard_error_over_the_cells": 0.02, "by_cell_at_300_k_w_per_m_k": {"1": 0.96, "2": 0.988, "3": 1.08, "4": 0.951, "5": 0.975, "6": 1.01}, "thermal_diffusivity_at_300_k_mm2_per_s": 0.469, "by_temperature_w_per_m_k": {"100 K": 0.447, "150 K": 0.651, "200 K": 0.802, "250 K": 0.912, "300 K": 0.994, "400 K": 1.1, "500 K": 1.17, "600 K": 1.21}, "notes_on_the_results": {"cautions": ["In cell 5, some interpolated modes away from Γ are imaginary, and are left out.", "In cell 5, halving or doubling the Gaussian changes the value at 100 K by 13%."]}}, "minimum_thermal_conductivity": {"method": "Cahill and Pohl's formula, for comparison, with the speeds of sound from Voigt's averages of VASP's r²SCAN+rVV10 elastic constants. For those a learned potential proposed how the ions follow a strain.", "known_error": "For about 75 oxides and nitrides, the value at 300 K was a median 1.0 times the measured one, and 0.7 to 1.6 for eight in ten. Such cells' Young's moduli average about a fifth under the measured ones, so the speeds are probably a tenth low.", "longitudinal_and_transverse_speeds_km_per_s": [6.65, 3.75], "at_300_k_w_per_m_k": 1.2, "at_high_temperature_w_per_m_k": 1.5}, "thermodynamics": {"method": "Our harmonic sums over the same r²SCAN+rVV10 modes of our DFT code, at constant volume.", "known_error": "They weren't checked against measurements. They leave out anharmonicity, expansion, the glass transition and the configurational entropy.", "heat_capacity_j_per_g_k": {"100 K": 0.254, "150 K": 0.415, "200 K": 0.556, "250 K": 0.673, "300 K": 0.77, "400 K": 0.912, "500 K": 1.01, "600 K": 1.07}, "vibrational_entropy_at_300_k_j_per_k_and_mole_of_atoms": 13.7, "zero_point_energy_mev_per_atom": 101.0}, "vibrations": {"method": "Our sums over the same harmonic r²SCAN+rVV10 modes and Allen–Feldman diffusivities of our DFT code, with the cells pooled. A participation ratio is 1 where all atoms share a mode's energy equally.", "known_error": "They weren't checked against measurements. In four cells of various glasses, VASP's wavenumbers agreed within about 5 cm⁻¹ (root mean square). So small a cell describes the lowest band poorly, and overstates a localised mode's participation ratio.", "columns": ["per cent of the modes", "their mean diffusivity in mm²/s", "per cent of the conductivity at 300 K", "their mean participation ratio at Γ", "per cent of the infrared intensity at Γ, by the Born charges of every cell"], "by_wavenumber_per_cm": {"0 to 100": [4.4, 0.904, 13.8, 0.38, 0.2], "100 to 200": [11.8, 0.643, 25.5, 0.47, 1.2], "200 to 300": [12.5, 0.534, 20.9, 0.46, 2.3], "300 to 400": [12.3, 0.457, 15.7, 0.44, 5.9], "400 to 500": [11.3, 0.36, 9.8, 0.43, 9.5], "500 to 600": [9.4, 0.324, 6.2, 0.4, 8.8], "600 to 700": [9.7, 0.269, 4.3, 0.35, 10.3], "700 to 800": [7.7, 0.211, 2.1, 0.26, 11.5], "800 to 900": [3.9, 0.175, 0.7, 0.12, 7.4], "900 to 1000": [3.1, 0.073, 0.2, 0.08, 5.3], "1000 to 1100": [4.7, 0.087, 0.2, 0.09, 9.9], "1100 to 1200": [5.3, 0.163, 0.4, 0.11, 14.2], "1200 to 1300": [2.3, 0.193, 0.1, 0.08, 6.6], "1300 to 1400": [0.6, 0.084, 0.0, 0.04, 2.0], "1400 to 1500": [0.7, 0.075, 0.0, 0.03, 3.1], "1500 to 1600": [0.4, 0.052, 0.0, 0.02, 1.9]}}, "dielectric_response": {"method": "Perturbation theory in r²SCAN+rVV10 by our DFT code, on a shifted 2×2×2 mesh, with the ions' part from the harmonic modes at Γ. One soft mode can dominate that part in a cell, so these are medians over every cell.", "known_error": "These weren't themselves checked against measurements. In 356 oxide cells both constants were a median 2% above those of a method in VASP, whose static constant erred by about 25% against measured oxides. That one was 1.6 to 1.8 times too high for five of nine films with much La or Zr, and only 0.4 to 0.6 of the four highest measured constants, those of Nb₂O₅, SrTa₂O₆, LaLuO₃ and a bismuth borate.", "electronic_dielectric_constant": 2.51, "static_dielectric_constant": 6.16, "mean_born_charges_e": {"Al": 2.78, "B": 2.2, "O": -1.67, "P": 3.53}}, "run_times": ["r²SCAN+rVV10 relaxation, perturbation theory with a field and Allen–Feldman sums in our DFT code, 6 runs (98 to 104 atoms): 285 to 404 s each on 16 vCPUs (AMD EPYC)."]}